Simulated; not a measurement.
{"formula": "Li4CrPu3S8", "space_group": "R-3m", "property": "a calculation that gave no result", "of": {"calculation": "an absorption spectrum", "settings": {"gap": "HSE06", "wavelength": 589, "thickness": 500}}, "method": {"name": "an absorption spectrum, for the crystal as relaxed in r²SCAN", "program": "dft"}, "notes": ["The remaining notes are on the crystal's structure and ground state.", "A partly filled 5f shell has several states in r²SCAN, and a calculation can end in one that is up to 0.1 eV per atom above the lowest, with another gap and another ranking of the magnetic orders.", "The ground state's two gaps alone don't show whether spin–orbit coupling has inverted the bands.", "With spin–orbit coupling a gap in r²SCAN is usually too narrow, unless the bands are inverted, so it needn't be nearer the real one than the gap without.", "r²SCAN can choose the wrong magnetic order, or give one to a crystal that really has none."], "caution": "The crystal's structure or ground state is in some doubt; see the notes after the results.", "structure": {"cell": {"a": 7.782, "c": 18.369}, "sites": [["Li", "3a", 0, 0, 0], ["Li", "9e", 0.5, 0, 0], ["Cr", "3b", 0, 0, 0.5], ["Pu", "9d", 0.5, 0, 0.5], ["S", "6c", 0, 0, 0.2527], ["S", "18h", 0.1539, 0.8461, 0.5805]], "relaxed_in": "r²SCAN", "starting_structure": "a calculated one from the Alexandria database"}, "ground_state": {"method": "r²SCAN", "program": "dft", "energy_above_hull_meV_per_atom": 56, "magnetic_order": "ferromagnetic", "kind_of_order_is_decided_in_this_method": false}, "notes_on_the_results": {"notes": ["The electrons settled in another state when the spectrum was calculated.", "The remaining notes are on the crystal's structure and ground state.", "The ground state's moments on plutonium are the spins alone, without the orbital moments that spin–orbit coupling brings. The real moments on plutonium, and their order, may be quite different, or they may vanish.", "The magnetic order is undecided, since the lowest states are too close to rank with confidence.", "The gap depends on the order: in r²SCAN and on the same k-points, another state, with opposed spins and no net moment, has a gap that is 0.11 eV wider.", "Without a U, the gap in r²SCAN of a compound with moments on an open d shell can be several times too narrow."]}, "run_times": {"this_calculation": ["r²SCAN single point with independent-particle optics, stopped by an error (16 atoms, 784 k-points, 103 empty bands, spin-polarised): 3.8 min on 16 vCPUs (Intel Xeon).", "r²SCAN single point with independent-particle optics (16 atoms, 784 k-points, 1 k-point for the optics, 61 empty bands, spin-polarised): 5.9 min on 16 vCPUs (Intel Xeon).", "Together these used 2.6 vCPU-hours."]}}